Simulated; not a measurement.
{"step": "Si–H + H₂O → Si–OH + H₂", "site": "a dangling bond on Si, backed by three O", "place": "3.1 Å into the amorphous SiO₂ from interface 1, Si(001) under SiO₂", "stack": "SiO₂ on Si(001)", "series": ["water at one passivated site (at H139, a dangling bond on Si, backed by three O) in a stack of SiO₂ on Si(001), by the passivant", "the step X–H + H₂O → X–OH + H₂ (X is the site's own atom), at the dangling bonds in a stack of SiO₂ on Si(001)"], "model": "The clean cell has 258 atoms and is 12.2 × 12.2 Å in the plane. It repeats 18 Å of Si and 12 Å of amorphous SiO₂, with no vacuum. In the plane the Si has r²SCAN's lattice constant (a = 5.444 Å). The film is one small, fully bonded network of about 2.3 g/cm³, which stands in for the glass. The channel's atoms with one, two and three bonds to O number 2, 6 and 2 at interface 1, and 4, 5 and 2 at interface 2. The cell is one of 48 networks that were annealed by switching bonds under a model of springs, with six H atoms on chosen sorts of site. The learned potential PET-MAD relaxed the lowest, and r²SCAN chose among eight for a low energy, a clean gap, a small field in the channel and a usual density. The cell was aged until 47 anneals and pushes with PET-MAD proposed nothing that r²SCAN put 0.01 eV lower. r²SCAN then relaxed its atoms and its period. A real interface has many local structures, and this is only one.", "method": "Plane-wave PAW DFT in our DFT code, with waves that fade out about a cutoff of 510 eV and end at 561, the one k-point (¼, ¼, ¼) and 0.01 eV of Gaussian smearing. A model of springs sketched routes for this step, with its possible partners and the sides from which they meet. A learned potential followed those, and proposed 4 routes. The meta-GGA r²SCAN took a single point at each one's top, and relaxed the ends of the lowest 3, with all atoms free in a fixed lattice. It ran a climbing-image nudged elastic band of five inner images on 2 of them, and the one with about the lowest top is given, with a preference for the named bonds and for low ends. The screened hybrid HSE06 then relaxed that route's ends and band again. The values in the double range-separated hybrid HISS are single points on HSE06's structures. The values in r²SCAN+rVV10 and the GGA RPBE are single points on r²SCAN's structures. The periodic images of each stage's fitted dipole are removed by this study's own model of layered dielectrics. Every functional's start, top and end were solved with a search for lower electronic states. This is one step at one site of one model, and another mechanism can be lower. The energies have no vibrations, tunnelling or temperature.", "known_errors": "Against 10 measured activation energies of H₂'s reaction with dangling bonds and of the H's loss, with zero-point terms, HSE06 was 0.35 eV off on average (16% of their size). That missed our marks, but beat predicting no change between like cases. The others' mean misses were: HISS 0.36 eV (17%), r²SCAN 0.39 eV (18%). At the Si and Ge of a channel, its barriers counted from H₂ in the gas were on average 0.33 eV too low (21%), and its energies to free an H atom 0.48 eV too high (18%). Some of the measured barriers count from H₂ dissolved in the oxide, which could move that first error by 0.1 eV (6%) either way. Those are all in Si, SiGe, SiC or SiO₂, and no other material's, passivant's or step's energy was checked. In 162 cases drawn at random, a wider search from another seed found a top over 0.1 eV lower in r²SCAN for 11, by up to 1.05 eV (65% of its barrier). In 124 cases, VASP's r²SCAN barrier on the same structures differed by 0.01 eV on average (0.9%).", "conventions": "The reaction energy is the end's less the start's. Each is this route's own local minimum, with the reactants or the products side by side, and their lowest form can lie well under it. Atoms keep their numbers in the clean stack, but for added ones and the site's own H, which follow those, and z runs across the layers. Each near atom is given in one periodic image, so a bond may cross the cell's edge. An IAO charge is an atom's charge in our DFT code's intrinsic atomic orbitals.", "bonds_in_HSE06": {"broken": ["Si138–H259", "O260–H262"], "formed": ["Si138–O260", "H259–H262"]}, "barrier_eV": {"HSE06": 1.76, "HISS": 1.86, "r²SCAN": 1.69, "r²SCAN+rVV10": 1.68, "RPBE": 1.79}, "reverse_barrier_eV": {"HSE06": 2.4, "HISS": 2.6, "r²SCAN": 2.42, "r²SCAN+rVV10": 2.41, "RPBE": 2.26}, "reaction_energy_eV": {"HSE06": -0.65, "HISS": -0.74, "r²SCAN": -0.73, "r²SCAN+rVV10": -0.73, "RPBE": -0.47}, "eV over the neutral passivated site alone and H₂O in the gas": {"start": {"HSE06": -0.29, "HISS": -0.32, "r²SCAN": -0.44, "r²SCAN+rVV10": -0.62, "RPBE": -0.05}, "top": {"HSE06": 1.47, "HISS": 1.54, "r²SCAN": 1.25, "r²SCAN+rVV10": 1.06, "RPBE": 1.74}, "end": {"HSE06": -0.94, "HISS": -1.06, "r²SCAN": -1.17, "r²SCAN+rVV10": -1.35, "RPBE": -0.52}}, "agreement_of_the_functionals": {"spread_of_the_barrier": "0.18 eV, or 10% of HSE06's barrier", "all_give_the_reaction_energy_one_sign": true}, "paths": {"HSE06": {"distance_along_it_angstrom": [0.0, 4.33, 7.84, 10.02, 12.02, 15.04, 19.61], "uncorrected_energy_eV": [0.0, 1.75, -0.15, 0.05, -0.15, -0.15, -0.65], "lengths_angstrom": {"Si138–H259": [1.46, 1.65, 2.69, 2.89, 2.79, 2.77, 5.4], "Si138–O260": [3.67, 1.8, 1.62, 1.6, 1.62, 1.62, 1.62], "H259–H262": [2.47, 1.11, 0.74, 0.74, 0.73, 0.74, 0.74], "O260–H262": [0.96, 1.14, 2.72, 3.62, 2.94, 4.4, 6.31]}}, "r²SCAN": {"distance_along_it_angstrom": [0.0, 4.45, 7.74, 9.95, 12.27, 16.46, 19.56], "uncorrected_energy_eV": [0.0, 1.69, -0.24, -0.13, -0.25, -0.54, -0.73], "lengths_angstrom": {"Si138–H259": [1.46, 1.65, 2.62, 2.76, 2.73, 3.08, 5.35], "Si138–O260": [3.7, 1.8, 1.62, 1.6, 1.62, 1.62, 1.62], "H259–H262": [2.47, 1.12, 0.73, 0.74, 0.73, 0.74, 0.74], "O260–H262": [0.96, 1.15, 2.54, 2.71, 3.18, 5.16, 6.26]}}}, "hydrogen's_vibrations_in_r²SCAN": {"moving_atoms_with_all_others_held": ["H259", "H262"], "harmonic_modes_per_cm": {"start": [336, 813, 852, 1124, 2327, 3710], "top": ["1167i", 778, 1174, 1275, 1782, 2057], "end": [233, 306, 334, 371, 460, 4403]}, "zero_point_energy_to_add_eV": {"barrier": {"H": -0.13, "D": -0.092}, "reverse_barrier": {"H": 0.06, "D": 0.042}, "reaction_energy": {"H": -0.189, "D": -0.134}}}, "rates": {"about": "Estimates as (kT/h) exp(−barrier/kT), with any zero-point term above, and with no entropy or tunnelling. They are for atoms that already lie as at that end, so the supply of a reactant isn't in them. A barrier under 0.15 eV has none, nor has a path with no top between its ends, or an end that is held or that lies over a dip. The isotope ratio is from the harmonic partition functions of the modes above. An error of 0.1 eV is a factor of 18 at 125 °C, and of 6 at 400 °C.", "forward at 125 °C": {"log10_per_second": {"HSE06": -7.7, "HISS": -9.0, "r²SCAN": -6.8, "r²SCAN+rVV10": -6.7, "RPBE": -8.1}, "spread_in_decades": 2.3, "rate_over_that_with_D_for_every_moving_H": 3.8}, "forward at 400 °C": {"log10_per_second": {"HSE06": 0.9, "HISS": 0.2, "r²SCAN": 1.5, "r²SCAN+rVV10": 1.5, "RPBE": 0.7}, "spread_in_decades": 1.3, "rate_over_that_with_D_for_every_moving_H": 2.5}, "reverse at 125 °C": {"log10_per_second": {"HSE06": -18.2, "HISS": -20.8, "r²SCAN": -18.5, "r²SCAN+rVV10": -18.3, "RPBE": -16.4}, "spread_in_decades": 4.4, "rate_over_that_with_D_for_every_moving_H": 1.4}, "reverse at 400 °C": {"log10_per_second": {"HSE06": -5.3, "HISS": -6.8, "r²SCAN": -5.4, "r²SCAN+rVV10": -5.3, "RPBE": -4.2}, "spread_in_decades": 2.6, "rate_over_that_with_D_for_every_moving_H": 1.7}}, "electrons_in_HSE06": {"gap of Si, eV": 1.13, "start": {"iao_charges": {"H259": -0.16, "O260": -0.77, "H261": 0.41, "H262": 0.41, "Si138": 1.56}}, "top": {"iao_charges": {"H259": -0.23, "O260": -0.74, "H261": 0.42, "H262": 0.34, "Si138": 1.67}}, "end": {"iao_charges": {"H259": 0.01, "O260": -0.85, "H261": 0.42, "H262": 0.0, "Si138": 1.83}}}, "ends_in_HSE06": {"start": [{"atom": "H259", "bonds_angstrom": {"Si138": 1.457}}, {"atom": "O260", "bonds_angstrom": {"H262": 0.959, "H261": 0.961}, "bond_angles_degrees": [105.5]}, {"atom": "H261", "bonds_angstrom": {"O260": 0.961}}, {"atom": "H262", "bonds_angstrom": {"O260": 0.959}}, {"atom": "Si138", "bonds_angstrom": {"H259": 1.457, "O241": 1.61, "O177": 1.624, "O176": 1.64}, "bond_angles_degrees": [107.6, 108.3, 108.5, 110.0, 110.4, 112.1]}], "end": [{"atom": "H259", "bonds_angstrom": {"H262": 0.744}}, {"atom": "O260", "bonds_angstrom": {"H261": 0.961, "Si138": 1.621}, "bond_angles_degrees": [118.1]}, {"atom": "H261", "bonds_angstrom": {"O260": 0.961}}, {"atom": "H262", "bonds_angstrom": {"H259": 0.744}}, {"atom": "Si138", "bonds_angstrom": {"O241": 1.601, "O177": 1.617, "O260": 1.621, "O176": 1.634}, "bond_angles_degrees": [105.3, 107.8, 108.1, 110.6, 111.9, 113.2]}]}, "near_atoms_in_HSE06_angstrom": {"start": {"H262": [-2.19, 0.6, 1.07], "H259": [0.18, 0.5, 0.36], "O260": [-1.96, -0.04, 1.75], "Si138": [1.48, 0.88, 0.89], "H261": [-2.13, 0.4, 2.58], "H141": [-0.81, -1.48, 1.69], "O176": [2.38, 1.5, -0.34], "O241": [2.19, -0.39, 1.57], "O182": [0.31, 0.3, -2.84], "O140": [-0.43, -2.37, 1.71], "O177": [1.31, 2.03, 2.03], "O256": [-0.76, 2.4, -1.95], "O247": [-1.25, 3.62, 0.28], "Si148": [2.61, 2.99, -0.96], "Si167": [3.2, -1.28, 2.45], "O243": [-2.99, -3.02, 1.94], "O213": [-3.6, 2.5, 0.99], "Si157": [2.3, 2.79, 3.05], "Si151": [-2.67, 3.85, 1.02], "O249": [-0.33, 1.44, 4.82], "H133": [-4.15, 1.79, -2.27], "O223": [-2.94, -1.43, 4.08], "O232": [3.62, 3.79, 0.02], "O239": [4.85, -0.36, -1.99], "Si124": [3.52, 2.7, -3.17], "Si152": [-3.86, -2.34, 3.09], "Si127": [4.41, 0.41, -3.39], "O246": [-2.88, 1.85, 4.32], "O199": [-5.47, 0.61, 1.02], "Si162": [-5.09, 2.08, 1.52], "Si168": [-1.8, 1.6, 5.49], "O221": [5.98, 3.1, 0.94], "O216": [-4.98, 4.78, -1.72]}, "top, those over 0.1 Å from the start": {"H262": [0.0, 0.0, 0.0], "H259": [1.02, -0.39, -0.21], "O260": [-0.4, 0.68, 0.83], "Si138": [1.39, 0.8, 0.87], "H261": [-0.94, 1.47, 0.69], "H141": [-0.5, -1.64, 2.11], "O176": [2.21, 1.55, -0.36], "O241": [2.13, -0.29, 1.82], "O140": [-0.29, -2.5, 1.74], "O243": [-2.91, -2.87, 1.91]}, "end, those over 0.1 Å from the start": {"H262": [5.83, 1.82, -1.4], "H259": [5.97, 2.54, -1.48], "O260": [0.01, 0.25, 0.48], "H261": [-0.37, 0.58, -0.34], "H141": [-0.28, -1.61, 1.24], "O176": [2.24, 1.48, -0.35], "O140": [-0.26, -2.46, 1.7], "O256": [-0.71, 2.33, -1.9], "O243": [-2.88, -2.87, 1.89]}}, "other_routes_in_r²SCAN": ["Its top lies 0.04 eV under the given one's."], "run_times": ["r²SCAN relaxation in our DFT code (258 atoms): 66 s on 16 vCPUs (AMD EPYC).", "r²SCAN single point with a search for lower states in our DFT code, 4 runs (258 to 261 atoms): 103 to 287 s each on 16 vCPUs (AMD EPYC, Intel Xeon).", "sketches of the reaction's routes from a model of springs: 4 s on 2 vCPUs (AMD EPYC).", "searches for saddles and their ends with a learned potential, and not DFT (261 atoms): 215 s on one shared H100.", "r²SCAN single point in our DFT code, 4 runs (261 atoms): 42 to 95 s each on 16 vCPUs (AMD EPYC, Intel Xeon, Intel Xeon Platinum 8488C).", "r²SCAN relaxation of a reaction's end in our DFT code, 6 runs (261 atoms): 160 to 432 s each on 16 vCPUs (AMD EPYC 9755, Intel Xeon).", "r²SCAN elastic band in our DFT code, 2 runs (261 atoms): 3,252 to 3,633 s each on 16 vCPUs (AMD EPYC, Intel Xeon).", "HSE06 relaxation in our DFT code (258 atoms): 20 s on one H100.", "HSE06 single point with a search for lower states in our DFT code (258 atoms): 34 s on one H200.", "HSE06 relaxation of a reaction's end in our DFT code (261 atoms): 452 s on 16 vCPUs (AMD EPYC).", "HSE06 relaxation of a reaction's end in our DFT code (261 atoms): 17 s on one H100.", "HSE06 elastic band in our DFT code (261 atoms): 3,762 s on 32 vCPUs (AMD EPYC).", "HSE06 single point with a search for lower states in our DFT code, 3 runs (261 atoms): 600 to 1,149 s each on 32 vCPUs (AMD EPYC, Intel Xeon).", "HISS single point with a search for lower states in our DFT code, 3 runs (261 atoms): 608 to 910 s each on 32 vCPUs (AMD EPYC, Intel Xeon).", "HISS single point with a search for lower states in our DFT code (258 atoms): 60 s on one H200.", "RPBE single point with a search for lower states in our DFT code, 4 runs (258 to 261 atoms): 65 to 214 s each on 16 vCPUs (AMD EPYC, Intel Xeon).", "r²SCAN+rVV10 single point with a search for lower states in our DFT code, 4 runs (258 to 261 atoms): 100 to 315 s each on 16 vCPUs (AMD EPYC, Intel Xeon).", "r²SCAN displacements of hydrogen in our DFT code, 3 runs (261 atoms): 299 to 625 s each on 16 vCPUs (AMD EPYC, Intel Xeon)."]}